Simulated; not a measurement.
{"reaction": "GaI → Ga + I", "what": "Loss of I from gallium monoiodide as a radical, in the gas", "about": "Each species is calculated as one uncharged molecule in vacuum, in its lowest form found, whatever its form in a real solid, liquid or vapour. Molecules are chosen to fill series, and some have never been made.", "series": ["Loss of I from MI as a radical, in the gas", "Loss of X from GaX as a radical, in the gas", "Loss of I from GaIₙ as a radical, in the gas"], "method": {"program": "The DFT code, in Gaussian basis sets, with all electrons and scalar relativity (X2C).", "structures": "Shapes, conformers and spins were searched with the learned potential OrbMol-v2. The lowest few of each spin were then relaxed in PBE0-D3(BJ), which also gave the harmonic vibrations. That used x2c-TZVPPall on C and H, and the energies' basis on other atoms.", "energies": "Single points on those structures, each with a search for lower electronic states, in x2c-TZVPPall (quadruple zeta from K on) with added diffuse functions, and with no counterpoise correction. Open shells are unrestricted, and so is a singlet where that lowers it. Each species has the spin that is lowest in ωB97M-V, which is the main method. ωB97M(2) is a double hybrid.", "CCSD(T)": "On restricted Hartree–Fock orbitals, in x2c-TZVPPall, plus MP2's change on going to x2c-QZVPPall with added diffuse functions. Hf to Hg instead have cc-pwCVTZ-PP and cc-pwCVQZ-PP, with core potentials. The valence is correlated, with any shells just under it, and the rest is frozen. It isn't extrapolated to a complete basis.", "thermal_terms": "An ideal gas at 1 bar, of rigid rotors with PBE0-D3(BJ)'s unscaled harmonic vibrations. The entropy of modes under about 100 cm⁻¹ is damped by Grimme's formula. Only one conformer counts, so entropies and free energies of floppy molecules are rough. All the methods share these terms, and the spin–orbit shift.", "charges_and_bond_orders": "Intrinsic charges and spin populations come from the DFT code's own form of intrinsic atomic orbitals, and bond orders are Wiberg–Mayer indices in similar orbitals.", "spin_orbit_coupling": "Only degenerate radicals' first-order lowering is counted, from their PBE0 orbitals, or for a free atom from the DFT code's built-in PBE atom."}, "check_against_measurements": "This reaction counts as unchecked, as the check had too few cases like it. On 36 measured main-group bond enthalpies (nearly all to H, halogens or alkyls, and none of them to Ga or In), ωB97M-V is off by a mean of 10 kJ/mol (3.1%), and passes the marks that were set beforehand.", "check_of_the_search": "Of 139 random reactions that were searched again, with 2.5 times the effort and other random starts, 0 of 263 species and 2 of 32 saddles came out over 4 kJ/mol lower. The largest fall in a barrier was 41 kJ/mol (13%). The reaction enthalpies moved by a mean of 0.1 kJ/mol (0.04%). That leaves out 1 whose repeat hadn't ended.", "doubts": ["Ga has a degenerate ground state, whose spin–orbit lowering (about 7 kJ/mol to first order) is treated only roughly, and may be missed in part or wholly. Every method shares that error."], "products_less_reactants": {"enthalpy_at_298_K_kJ_per_mol": {"ωB97M-V": 318.1, "PBE0-D3(BJ)": 332.7, "r²SCAN-D4": 334.1, "ωB97M(2)": 332.1, "CCSD(T)": 328.8}, "agreement": "The 5 values agree on its sign. They span 16 kJ/mol, or 5% of ωB97M-V's.", "its_parts_kJ_per_mol": {"ωB97M-V electronic energy": 355.5, "spin–orbit shift": -38.8, "PBE0-D3(BJ) zero-point energy": -1.3, "heating to 298 K": 2.6}, "PBE0-D3(BJ)_entropy_at_298_K_J_per_mol_K": 90, "ωB97M-V_Gibbs_energy_at_1_bar_kJ_per_mol": {"298 K": 291, "500 K": 273, "700 K": 253}, "D3(BJ)_dispersion's_part_of_PBE0's_value_kJ_per_mol": 4.4}, "the_broken_bond_in_PBE0-D3(BJ)": {"ligand": "I", "distances_Å": {"Ga–I": 2.59}, "bond_order": 1.25, "relaxed_force_constant_N_per_m": 119, "ligand's_intrinsic_charge_e": -0.23, "ligand's_Bader_charge_e": -0.55, "electronic_energy_to_part_the_unrelaxed_fragments_kJ_per_mol": 369, "their_relaxation_afterwards_kJ_per_mol": {"the rest": 0, "the ligand": 0}}, "ceilings_on_the_rate": {"method": "A rough ceiling, as no path was searched: the equilibrium constant, times the rate at which the two products would rejoin if every collision of hard spheres 5 Å across did so, and at most kT/h. A barrier to rejoining, a change of spin or the need to line up makes the real rate lower, perhaps by powers of ten. It's the forward rate alone, in the high-pressure limit, so a small molecule at a reactor's pressure can be far slower, and a surface far faster. The rates aren't checked against measurements, and an error of 10 kJ/mol changes one 8-fold at 300 °C. The methods share their entropies, whose error can be tenfold too, and isn't in the spread.", "200 °C": {"log10_of_the_rate_per_s": {"ωB97M-V": -20.6, "PBE0-D3(BJ)": -22.2, "r²SCAN-D4": -22.4, "ωB97M(2)": -22.2, "CCSD(T)": -21.8}, "spread_across_methods_in_powers_of_ten": 1.8, "in_ωB97M-V": {"set_by": "the products' parting", "ΔH_kJ_per_mol": 320, "log10_of_the_prefactor_of_exp(−ΔH/RT)_per_s": 14.7}}, "300 °C": {"log10_of_the_rate_per_s": {"ωB97M-V": -14.5, "PBE0-D3(BJ)": -15.8, "r²SCAN-D4": -16.0, "ωB97M(2)": -15.8, "CCSD(T)": -15.5}, "spread_across_methods_in_powers_of_ten": 1.5, "in_ωB97M-V": {"set_by": "the products' parting", "ΔH_kJ_per_mol": 321, "log10_of_the_prefactor_of_exp(−ΔH/RT)_per_s": 14.7}}, "400 °C": {"log10_of_the_rate_per_s": {"ωB97M-V": -10.2, "PBE0-D3(BJ)": -11.3, "r²SCAN-D4": -11.4, "ωB97M(2)": -11.3, "CCSD(T)": -11.0}, "spread_across_methods_in_powers_of_ten": 1.2, "in_ωB97M-V": {"set_by": "the products' parting", "ΔH_kJ_per_mol": 322, "log10_of_the_prefactor_of_exp(−ΔH/RT)_per_s": 14.8}}}, "species": [{"species": "GaI", "name": "gallium monoiodide", "formula": "GaI", "spin": "singlet", "spins_tried": ["singlet", "triplet"], "starts_relaxed": {"by the learned potential": 14, "by DFT, until clearly higher": 2}, "in_PBE0-D3(BJ)": {"bonds_to_the_centre": [{"ligand": "I", "count": 1, "distances_Å": {"Ga–I": 2.59}, "bond_order": 1.25, "relaxed_force_constant_N_per_m": 119, "ligand's_intrinsic_charge_e": -0.23}], "centre's_charge_e": {"intrinsic": 0.23, "Bader": 0.55}, "dipole_moment_D": 2.66, "highest_filled_level_eV": -7.06, "orbital_gap_eV": 5.15, "zero_point_energy_kJ_per_mol": 1.3, "entropy_at_298_K_J_per_mol_K": 260, "strongest_harmonic_infrared_bands_[cm⁻¹,km/mol]": [[212, 44]], "atoms_Å": "Ga 0.000 0.000 0.000; I -2.137 0.690 1.290"}}, {"species": "Ga", "name": "gallium atom", "formula": "Ga", "spin": "doublet", "⟨S²⟩_in_ωB97M-V": 0.753, "spins_tried": ["doublet", "quartet"], "in_PBE0-D3(BJ)": {"centre's_intrinsic_spin_population": 1.0, "dipole_moment_D": 0.0, "highest_filled_level_eV": -3.76, "orbital_gap_eV": 1.87, "zero_point_energy_kJ_per_mol": 0.0, "entropy_at_298_K_J_per_mol_K": 169, "atoms_Å": "Ga 0.000 0.000 0.000"}}, {"species": "I", "name": "iodine atom", "formula": "I", "smiles": "[I]", "spin": "doublet", "⟨S²⟩_in_ωB97M-V": 0.753}], "run_times": ["search over shapes, conformers and spins, with the learned potential OrbMol-v2 (2 atoms): 12 s on 4 vCPUs (AMD EPYC).", "PBE0-D3(BJ) relaxations and vibrations, in the DFT code, 3 runs (1 to 2 atoms): 6 to 75 s each on 4 vCPUs (AMD EPYC).", "single points in four functionals, with PBE0's charges and bond orders, in the DFT code, 3 runs (1 to 2 atoms): 7 to 31 s each on 4 vCPUs (AMD EPYC).", "PBE0 single points without and with spin–orbit coupling, in the DFT code, 3 runs (1 to 2 atoms): 4 to 10 s each on 4 vCPUs (AMD EPYC).", "CCSD(T) in a triple-zeta basis, and MP2 in a quadruple-zeta one, in the DFT code, 3 runs (1 to 2 atoms): 5 to 10 s each on 4 vCPUs (AMD EPYC).", "PBE0-D3(BJ) single points of the two unrelaxed fragments, in the DFT code (1 atoms): 7 s on 4 vCPUs (AMD EPYC)."]}